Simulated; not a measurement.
{"formula": "MgRh2O4", "space_group": "Pnma", "property": "electric field gradients and quadrupole couplings", "method": {"name": "r²SCAN", "program": "dft", "known_error": "In our tests on 74 crystals, 83 quadrupole couplings of various elements lay typically 10% from the measured ones, and within 25% four times in five, though small ones can be far off."}, "notes": ["The gradients are for atoms at rest. Vzz is the tensor's principal value of largest size. A coupling is the size of eQVzz/h, for the isotope's tabulated quadrupole moment Q (Stone, IAEA, INDC(NDS)-0833, 2021). A site's number counts its element's sites in the structure's order.", "The remaining notes are on the crystal's structure and ground state.", "In our tests on compounds of Rh, Ir, Pd, Pt or Au with oxygen or a halogen, the gap in r²SCAN was typically 30 to 50% narrower than HSE06's, which may itself be too wide."], "values": {"sites": {"Mg": {"Vzz_1e21_V_per_m2": 1.42, "asymmetry": 0.74, "Vzz_axis": "at 81° to its shortest bond (to O)", "isotope": "25Mg", "quadrupole_coupling_size_MHz": 6.85, "highest_NQR_line_MHz": 1.89}, "Rh1": {"Vzz_1e21_V_per_m2": -2.58, "asymmetry": 0.08}, "Rh2": {"Vzz_1e21_V_per_m2": -1.99, "asymmetry": 0.16}, "O1": {"Vzz_1e21_V_per_m2": -2.51, "asymmetry": 0.32, "isotope": "17O", "quadrupole_coupling_size_MHz": 1.55, "highest_NQR_line_MHz": 0.456}, "O2": {"Vzz_1e21_V_per_m2": -5.77, "asymmetry": 0.29, "isotope": "17O", "quadrupole_coupling_size_MHz": 3.57, "highest_NQR_line_MHz": 1.05}, "O3": {"Vzz_1e21_V_per_m2": 2.78, "asymmetry": 0.6, "isotope": "17O", "quadrupole_coupling_size_MHz": 1.72, "highest_NQR_line_MHz": 0.486}, "O4": {"Vzz_1e21_V_per_m2": -10.0, "asymmetry": 0.23, "isotope": "17O", "quadrupole_coupling_size_MHz": 6.19, "highest_NQR_line_MHz": 1.84}}}, "structure": {"cell": {"a": 9.072, "b": 2.975, "c": 10.435}, "sites": [["Mg", "4c", 0.236, 0.25, 0.156], ["Rh", "4c", 0.0439, 0.25, 0.3782], ["Rh", "4c", 0.103, 0.25, 0.9017], ["O", "4c", 0.1027, 0.25, 0.5695], ["O", "4c", 0.3143, 0.25, 0.8213], ["O", "4c", 0.3856, 0.25, 0.5479], ["O", "4c", 0.4204, 0.25, 0.2797]], "relaxed_in": "r²SCAN", "starting_structure": "a guess, made by putting other elements into another crystal's structure, and relaxing or resizing it with learned potentials"}, "ground_state": {"method": "r²SCAN", "program": "dft", "energy_above_hull_meV_per_atom": 59, "magnetic_order": "none"}, "notes_on_the_results": {"notes": ["The remaining notes are on the crystal's structure and ground state.", "The crystal lies 59 meV per atom above another structure of this formula, a measured one (COD 1539065) in space group Fd-3m."]}, "run_times": {"this_property": ["r²SCAN single point with electric field gradients (28 atoms, 132 k-points): 10 s on 16 vCPUs (Intel Xeon)."]}}